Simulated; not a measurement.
{"film": "amorphous In–Ga–Zn oxide (In:Ga:Zn = 10:1:1)", "defect": "one N in place of an O", "method": "Plane-wave PAW DFT in our DFT code, at the one k-point (¼, ¼, ¼) and at the film's own fixed lattice. r²SCAN found the structures, with the middle of a smooth cutoff at 330 eV in the searches and then at 540 eV. HSE06, DD-PBE0 and HISS are single points at those structures, at 510 eV. DD-PBE0 has 1/ε∞ = 0.25 of exact exchange, by the film's calculated ε∞, and HISS is a double range-separated hybrid. An even number of electrons was relaxed without spin, and then tested for a lower magnetic state in r²SCAN, but not in the hybrids. \"HSE06, relaxed\" is no single point, but has each structure converged again in HSE06. At each charge DFT relaxed starting structures about the site. Where a first round of those gave a form of the wanted sort, with an even number of electrons, a learned potential proposed more. The lowest form of that sort was taken, which needn't be the lowest in the cell. Where hops were searched, it then settled, step by step, into any lower minimum that it reaches with its charge kept, either over less than 0.2 eV or, if that minimum is no hop away, by a way no higher than its lowest hop. The film wasn't annealed about it. At −1 it's the ion N³⁻ at the chosen O's site, or within 2.5 Å of it. At 0 that N has one hole, and at +1 it's bonded to a neighbouring O, wherever the two then lie. A lone N with two holes, or one that is bonded to several O, wasn't searched. A single hole counts as trapped if two atoms have at least 0.45 of its spin in r²SCAN, by Hirshfeld's moments. r²SCAN tends to spread a hole, and to distort the film too little about it. It may find none where a hybrid would, and the hybrids' single points may bind one too weakly. That, or a missed form, would make the correlation energy U too low. A formation energy has the Fermi level at the same method's conduction edge, counts N from ½N₂ and O from ½O₂ at rest, and has Kumagai and Oba's correction for a charge's images. A level (q/q′) is the Fermi level at which those charges' lowest forms tie. Unless they say otherwise, levels are counted from the same method's conduction edge in the perfect cell, with its atoms at rest, so a positive one is in the band. The valence edge is that cell's highest filled level, and a level under it means that the holes would rather be in the band. Two charges' forms may lie at different places, and what is calculated from both then includes the energy of that move. A site that has no such form, as one that traps nothing, has no value. Two sites that lead to one form count once. Each quantity is over the sites that have it in all the methods shown, if there are at least four, and a method that lacks over a fifth of its sites isn't shown. Any groups are by the metals about the defect's anion, or for a level or a filling about the O that was taken out.", "film's_making": "The film is modelled by 7 cubic, periodic and stoichiometric cells of 177 atoms, with no surface and no hydrogen of their own. A learned potential cooled each from a melt, at 30 K/ps from 1,900 to 700 K, at no pressure. Most compositions were cooled more slowly, but those like this one then tend to crystallise. 1 more of this film's cells was dropped for beginning to crystallise. r²SCAN relaxed the cells to zero pressure, though a cube keeps a shear stress of about 1 GPa, and aged them: it put a vacancy (neutral, and +2) or a proton at each O, or a hydride beside each metal atom, relaxed, undid that and relaxed again, and kept any form that was over 0.04 eV lower with no O–O or metal–metal bond. A wider search can still find lower ones. A sputtered or ALD film isn't made so, and its structure may differ.", "known_errors": {"levels": "At 30 sites of ten such defects in three compositions, r²SCAN's search was repeated with up to twice the starts and other random shakes. Of their 55 forms, 51 kept their energy within 0.05 eV. The other four differed by 0.3 to 0.5 eV (20 to 35% of r²SCAN's mean gap), two each way, so a search can miss a lower form. In cells four times as large, relaxed again in r²SCAN at the lower cutoff and with no new search, 55 formation energies moved by 0.13 eV, and 39 levels by 0.12 (root mean squares; both about 9% of that gap). Those of charged added O, of two holes and of two trapped electrons moved by up to 0.5. At the same structures, 16 r²SCAN levels differed in VASP by 0.04 eV, and 47 formation energies by 0.08 (root mean squares; 3 and 6% of that gap). From each method's conduction edge, 27 two-electron levels of added O, and of N, F or Cl in an O's place, lay on average 0.60 eV higher in r²SCAN than in the RPA with G₀W₀'s edge, and 0.42 higher in HSE06 (20 and 14% of G₀W₀'s gap). DD-PBE0's and HISS's differed from the RPA's by 2 and 4% of it (root mean squares)."}, "lab_check": {"levels": "No energy or level of this defect in an amorphous film was compared with a measurement, so those and their trends with composition are unchecked. In crystals, the enthalpies of making Zn₃N₂, GaN and InN from their metals' oxides and N₂, with O₂ given off, were compared with measured ones, at 298 K and with r²SCAN's harmonic modes. HSE06's were 8% too low (0.39 eV for each N; a root mean square), which misses our bar of 0.2 eV, DD-PBE0's 8%, r²SCAN's 6% and HISS's 3%. HSE06's changes between metals were off by 22% of the measured changes, within our bar of 50%. In crystalline ZnO, the (0/−1) level's depth under the conduction edge was compared with a measured optical threshold. HSE06's was 45% too shallow (0.95 eV), which misses our bar of 0.3 eV, r²SCAN's 72%, DD-PBE0's 30% and HISS's 27%, though a threshold can overstate a level's depth. There HSE06 puts most of the neutral form's hole on N, as is observed. The level's change between oxides is unchecked. HSE06's gap of amorphous InGaZnO₄ is 21% under measured ones, and DD-PBE0's and HISS's are 8 to 9% over."}, "density_g/cm³": 6.57, "sites": "14 in 7 cells, each an O that was chosen at random, apart from its cell's others", "of_which_are_in_a_lower_form_of_their_cell,_to_which_the_defect_led,_and_needn't_be_typical": 2, "mean_gap_eV": {"r²SCAN": 1.04, "HSE06": 2.06, "DD-PBE0": 2.75, "HISS": 2.96, "HSE06, relaxed": 2.12}, "sites_with_a_form_from_r²SCAN's_search,_by_charge": {"+1": 14, "0": 14, "−1": 14}, "sites_with_both_even_charges,_by_the_stablest_at_the_conduction_edge": {"r²SCAN": {"−1": 8, "0": 5, "+1": 1}, "HSE06": {"−1": 11, "0": 3}, "DD-PBE0": {"−1": 13, "0": 1}, "HISS": {"−1": 13, "0": 1}, "HSE06, relaxed": {"−1": 10, "0": 1}}, "the level (+1/−1) from the conduction edge, in eV": {"sites": 14, "mean": {"r²SCAN": -0.27, "HSE06": -0.4, "DD-PBE0": -0.7, "HISS": -0.82}, "standard_deviation": {"r²SCAN": 0.28, "HSE06": 0.28, "DD-PBE0": 0.28, "HISS": 0.3}, "least": {"r²SCAN": -0.84, "HSE06": -0.99, "DD-PBE0": -1.3, "HISS": -1.47}, "most": {"r²SCAN": 0.15, "HSE06": 0.01, "DD-PBE0": -0.29, "HISS": -0.4}, "HSE06's_mean_by_the_metals": {"In3": "-0.33 at 3 sites", "In4": "-0.50 at 3 sites"}}, "the level (+1/0) from the conduction edge, in eV": {"sites": 14, "mean": {"r²SCAN": -0.42, "HSE06": -0.41, "DD-PBE0": -0.72, "HISS": -0.97}, "standard_deviation": {"r²SCAN": 0.33, "HSE06": 0.31, "DD-PBE0": 0.31, "HISS": 0.33}, "least": {"r²SCAN": -0.99, "HSE06": -0.94, "DD-PBE0": -1.25, "HISS": -1.5}, "most": {"r²SCAN": 0.23, "HSE06": 0.17, "DD-PBE0": -0.14, "HISS": -0.37}, "HSE06's_mean_by_the_metals": {"In3": "-0.61 at 3 sites", "In4": "-0.30 at 3 sites"}}, "the level (0/−1) from the conduction edge, in eV": {"sites": 14, "mean": {"r²SCAN": -0.12, "HSE06": -0.39, "DD-PBE0": -0.68, "HISS": -0.67}, "standard_deviation": {"r²SCAN": 0.43, "HSE06": 0.46, "DD-PBE0": 0.46, "HISS": 0.51}, "least": {"r²SCAN": -0.85, "HSE06": -1.22, "DD-PBE0": -1.53, "HISS": -1.62}, "most": {"r²SCAN": 0.59, "HSE06": 0.41, "DD-PBE0": 0.12, "HISS": 0.23}, "HSE06's_mean_by_the_metals": {"In3": "-0.05 at 3 sites", "In4": "-0.70 at 3 sites"}}, "the level (+1/−1) over the valence edge, in eV": {"sites": 14, "mean": {"r²SCAN": 0.77, "HSE06": 1.66, "DD-PBE0": 2.04, "HISS": 2.14}, "standard_deviation": {"r²SCAN": 0.29, "HSE06": 0.28, "DD-PBE0": 0.29, "HISS": 0.31}, "least": {"r²SCAN": 0.19, "HSE06": 1.08, "DD-PBE0": 1.47, "HISS": 1.51}, "most": {"r²SCAN": 1.26, "HSE06": 2.14, "DD-PBE0": 2.52, "HISS": 2.6}, "HSE06's_mean_by_the_metals": {"In3": "1.76 at 3 sites", "In4": "1.51 at 3 sites"}}, "the level (+1/0) over the valence edge, in eV": {"sites": 14, "mean": {"r²SCAN": 0.62, "HSE06": 1.65, "DD-PBE0": 2.03, "HISS": 1.99}, "standard_deviation": {"r²SCAN": 0.3, "HSE06": 0.28, "DD-PBE0": 0.28, "HISS": 0.31}, "least": {"r²SCAN": 0.04, "HSE06": 1.14, "DD-PBE0": 1.52, "HISS": 1.49}, "most": {"r²SCAN": 1.12, "HSE06": 2.12, "DD-PBE0": 2.5, "HISS": 2.49}, "HSE06's_mean_by_the_metals": {"In3": "1.47 at 3 sites", "In4": "1.71 at 3 sites"}}, "the level (0/−1) over the valence edge, in eV": {"sites": 14, "mean": {"r²SCAN": 0.91, "HSE06": 1.67, "DD-PBE0": 2.06, "HISS": 2.29}, "standard_deviation": {"r²SCAN": 0.46, "HSE06": 0.49, "DD-PBE0": 0.49, "HISS": 0.52}, "least": {"r²SCAN": 0.3, "HSE06": 0.9, "DD-PBE0": 1.29, "HISS": 1.4}, "most": {"r²SCAN": 1.69, "HSE06": 2.52, "DD-PBE0": 2.92, "HISS": 3.22}, "HSE06's_mean_by_the_metals": {"In3": "2.04 at 3 sites", "In4": "1.32 at 3 sites"}}, "the correlation energy U, which is the second electron's level less the first's, in eV": {"sites": 14, "mean": {"r²SCAN": 0.29, "HSE06": 0.02, "DD-PBE0": 0.03, "HISS": 0.3}, "standard_deviation": {"r²SCAN": 0.51, "HSE06": 0.55, "DD-PBE0": 0.56, "HISS": 0.6}, "least": {"r²SCAN": -0.44, "HSE06": -0.69, "DD-PBE0": -0.69, "HISS": -0.58}, "most": {"r²SCAN": 1.33, "HSE06": 1.16, "DD-PBE0": 1.19, "HISS": 1.53}, "HSE06's_mean_by_the_metals": {"In3": "0.57 at 3 sites", "In4": "-0.40 at 3 sites"}}, "the formation energy at charge +1, in eV": {"sites": 14, "mean": {"r²SCAN": 5.0, "HSE06": 5.05, "DD-PBE0": 5.37, "HISS": 5.71}, "standard_deviation": {"r²SCAN": 0.42, "HSE06": 0.42, "DD-PBE0": 0.42, "HISS": 0.47}, "most": {"r²SCAN": 5.85, "HSE06": 5.91, "DD-PBE0": 6.23, "HISS": 6.63}}, "the formation energy at charge 0, in eV": {"sites": 14, "mean": {"r²SCAN": 4.59, "HSE06": 4.65, "DD-PBE0": 4.65, "HISS": 4.74}, "standard_deviation": {"r²SCAN": 0.21, "HSE06": 0.22, "DD-PBE0": 0.22, "HISS": 0.25}, "most": {"r²SCAN": 4.86, "HSE06": 4.97, "DD-PBE0": 4.98, "HISS": 5.14}}, "the formation energy at charge −1, in eV": {"sites": 13, "mean": {"r²SCAN": 4.5, "HSE06": 4.3, "DD-PBE0": 4.01, "HISS": 4.11, "HSE06, relaxed": 4.26}, "standard_deviation": {"r²SCAN": 0.3, "HSE06": 0.31, "DD-PBE0": 0.31, "HISS": 0.32, "HSE06, relaxed": 0.31}, "least": {"r²SCAN": 4.11, "HSE06": 3.9, "DD-PBE0": 3.61, "HISS": 3.69, "HSE06, relaxed": 3.85}, "most": {"r²SCAN": 5.05, "HSE06": 4.89, "DD-PBE0": 4.6, "HISS": 4.75, "HSE06, relaxed": 4.84}}, "the energy of filling the same site's vacancy from ½N₂, from charge 0 to −1, with electrons at the conduction edge, in eV": {"sites": 9, "mean": {"r²SCAN": 0.99, "HSE06": 1.0, "DD-PBE0": 0.69, "HISS": 0.36, "HSE06, relaxed": 0.96}, "standard_deviation": {"r²SCAN": 0.51, "HSE06": 0.5, "DD-PBE0": 0.5, "HISS": 0.52, "HSE06, relaxed": 0.49}, "least": {"r²SCAN": 0.16, "HSE06": 0.18, "DD-PBE0": -0.13, "HISS": -0.51, "HSE06, relaxed": 0.14}, "most": {"r²SCAN": 1.86, "HSE06": 1.81, "DD-PBE0": 1.51, "HISS": 1.19, "HSE06, relaxed": 1.77}, "HSE06's_mean_by_the_metals": {"In3": "1.45 at 3 sites", "In4": "0.72 at 3 sites"}, "note": "Those that have it needn't be typical."}, "the energy of filling the same site's vacancy from ½N₂, from charge +2 to −1, with electrons at the conduction edge, in eV": {"sites": 11, "mean": {"r²SCAN": 1.59, "HSE06": 1.31, "DD-PBE0": 0.4, "HISS": 0.06}, "standard_deviation": {"r²SCAN": 0.67, "HSE06": 0.69, "DD-PBE0": 0.69, "HISS": 0.76}, "least": {"r²SCAN": 0.25, "HSE06": -0.12, "DD-PBE0": -1.03, "HISS": -1.51}, "most": {"r²SCAN": 2.54, "HSE06": 2.27, "DD-PBE0": 1.37, "HISS": 1.07}, "HSE06's_mean_by_the_metals": {"In3": "1.71 at 3 sites", "In4": "0.89 at 3 sites"}, "note": "Those that have it needn't be typical."}}